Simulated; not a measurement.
{"formula": "NaTl5I6", "space_group": "C2/m", "property": "Bader charges", "method": {"name": "r²SCAN+rVV10, with Bader's analysis of the density", "program": "our DFT code", "known_error": "In our tests on over 100 crystals, our DFT code's and VASP's mean charges of an element differed by 0.01 e in the median, and by about 0.3 e at most, in perchlorates, where our DFT code's match a calculation with all the electrons."}, "notes": ["A Bader charge is not an oxidation state: in a salt it's usually smaller, and in an alloy it also counts how the atoms share the space.", "Our own script averages the atoms' charges, and gives any maximum of the density on a bond between two like atoms of a non-metal or metalloid to those atoms.", "The values leave out spin–orbit coupling.", "The remaining notes are on the crystal's structure and ground state.", "Without spin–orbit coupling, the gap in r²SCAN+rVV10 of a halide of Tl or Pb is typically about 10% too narrow.", "With spin–orbit coupling a gap in r²SCAN+rVV10 is usually too narrow, so it needn't be nearer the real one than the gap without."], "structure": {"cell": {"a": 8.46, "b": 14.47, "c": 8.397, "beta": 109.28}, "sites": [["Na", "2a", 0, 0, 0], ["Tl", "2d", 0, 0.5, 0.5], ["Tl", "4g", 0, 0.3367, 0], ["Tl", "4h", 0, 0.1744, 0.5], ["I", "4i", 0.2308, 0, 0.7485], ["I", "8j", 0.234, 0.1576, 0.2347]], "relaxed_in": "r²SCAN+rVV10", "starting_structure": "a calculated one from the Alexandria database"}, "values": {"mean_charges_e": {"Na": 0.87, "Tl": 0.59, "I": -0.63}, "mean_basin_volumes_Å3": {"Na": 10.7, "Tl": 33.6, "I": 51.1}}, "ground_state": {"method": "r²SCAN+rVV10", "program": "our DFT code", "energy_above_hull_meV_per_atom": 22, "magnetic_order": "none"}, "run_times": {"this_property": ["Our DFT code, r²SCAN+rVV10 single point with Bader charges (12 atoms, 84 k-points): 8 s on 16 vCPUs (AMD EPYC)."]}}